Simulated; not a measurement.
{"formula": "LaZnAl2", "space_group": "Pnma", "property": "optical response and colour of a metal", "method": {"name": "r²SCAN", "program": "dft", "known_error": "In our tests on 21 metals, its reflectance near 633 nm missed the measured one by 4 percentage points in the median, but by 19 to 28 in copper, TiN and AuAl₂, and in an earlier test by 38 in VN."}, "notes": ["The spectrum is that of independent particles, without local fields or spin–orbit coupling. The free electrons' damping isn't calculated, but taken as 0.1 eV. The transitions between bands are smeared by 0.1 eV, and their lifetimes, which would smooth peaks and dips, are left out.", "A reflectance is a flat surface's at normal incidence, and the colour is that of its mirror reflection in daylight. They and ε are means over polarisations. The film is free-standing and has that mean ε, and the sunlight is AM1.5G. The sphere is far smaller than the wavelength, and a value for a range is a mean over photon energy. The dip is the lowest clear local minimum from 390 to 750 nm, and its place is only rough.", "r²SCAN misplaces the f levels of La, so the transitions from or to them are unreliable.", "The lowest plasmon is taken as the first energy at which ε₁ rises through zero with an ε₂ under 2, or under 5 if that zero is sharp. The strongest peak of energy loss can lie far higher. Over 8 eV ε₁ often grazes zero, so the plasmon can be many eV wide, and another zero could have counted. Its energy hasn't been tested against measurement."], "values": {"unscreened_plasma_energy_of_free_electrons_eV": 3.61, "least_unscreened_plasma_energy_over_polarisations_eV": 3.23, "polarisation_of_plasmon_and_onset": "along b", "lowest_plasmon_eV": 12.85, "interband_onset_eV": null, "reflectance_percent": {"450 nm": 56, "550 nm": 55, "633 nm": 52, "650 nm": 52}, "permittivity_at_633_nm": {"ε1": 5.0, "ε2": 22}, "dip_in_reflectance": {"wavelength_nm": 660, "reflectance_percent": 51}, "interband_ε2": {"0.5 eV": 50, "0.75 eV": 29, "1 eV": 21, "1.25 eV": 22, "1.5 eV": 22, "2 eV": 23, "3 eV": 14, "5 eV": 9.0}, "colour_CIELAB": {"L*": 79, "a*": -2, "b*": -1, "C*": 2}, "sunlight_absorbed_by_an_opaque_piece_percent": 44, "daylight_through_a_10_nm_film_percent": 20, "width_of_hyperbolic_range_eV": 0.0, "absorption_of_a_small_sphere_in_water_um2_per_um3": {"400 to 700 nm": 14, "700 to 1350 nm": 5.8}, "mean_interband_ε2_from_800_to_2500_nm": 26}, "structure": {"cell": {"a": 7.422, "b": 4.228, "c": 11.361}, "sites": [["La", "4c", 0.1416, 0.25, 0.1371], ["Zn", "4c", 0.0293, 0.25, 0.6552], ["Al", "4c", 0.1901, 0.25, 0.8471], ["Al", "4c", 0.1381, 0.25, 0.4398]], "relaxed_in": "r²SCAN", "starting_structure": "a calculated one from the Alexandria database"}, "ground_state": {"method": "r²SCAN", "program": "dft", "energy_above_hull_meV_per_atom": 73, "magnetic_order": "none"}, "notes_on_the_results": {"notes": ["The free electrons' plasma energy is 3.61 eV (3.4 along a, 4.1 along b and 3.2 along c). The plasmon is given for light polarised along b, where the crystal conducts best. That polarisation's ε₁ first rises through zero at 1.07 eV, but with an ε₂ of 20 that is too damped to count as a plasmon. The lowest zero that is sharp, or has little loss, is the plasmon at 12.85 eV.", "For light polarised along b, the ε₂ of the transitions between bands is already over 1 at 0.3 eV, the lowest energy that is looked at, so no onset is given. A clear window, in which it stays under 1 just above the plasmon, is looked for only where the plasmon lies under 5 eV.", "At 633 nm, depending on the polarisation, it reflects 52% along a, 51% along b and 54% along c, a contrast of 3 points.", "The absorption of a small sphere of it in water has no strong, clear peak between 0.5 and 5 eV, but rises to 59 μm² per μm³ by 5 eV. The sphere's plasmon needs ε₁ near −3.5 and a small ε₂.", "From 0.89 eV to 1.16 eV, ε₁ is negative for one polarisation and positive for another, and that is the widest of several such stretches. But to count as hyperbolic it has to be larger in size than ε₂ in both, and no such range is 0.05 eV wide. Within that stretch it comes nearest at 0.99 eV, where ε is −5.1 + 24i along a, −5.2 + 20i along b and 5.2 + 22i along c."]}, "run_times": {"this_property": ["r²SCAN single point with independent-particle optics (16 atoms, 180 k-points, 90-point k-mesh for the optics, 209 bands, k·p interpolation between the k-points): 1.8 min on 16 vCPUs (Intel Xeon)."]}}